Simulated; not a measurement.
{"material": "Imm2 Cu₂GeTe₃(121) on I4/mcm Mo₅Ge₃(101)", "family": "joints between two conductors", "design": {"substrate": "Mo5Ge3", "film": "Cu2GeTe3", "fit": 1}, "method": "One abrupt interface between two stoichiometric slabs in vacuum, at 0 K, with the film strained to the substrate. Indices are on the axes of each space group's standard setting. Each crystal was relaxed beforehand in r²SCAN+rVV10 in VASP. The learned potential PET-MAD ranked its faces and endings, and with D3 chose the arrangement, and but for magnetic metals and some other magnets set the film's thinning and inner displacements and each slab's far face, which DFT holds as they are. r²SCAN+rVV10 in our DFT code (PAW, 480 eV, dipole correction) relaxed up to 6 Å on each side of the interface, and the same atoms of each slab alone, for up to three pairs of endings. The values are those of the pair with the highest work of separation less the cost of its two cuts, which is the potential's less what the bare slabs gain in DFT.", "check_against_measurements": {"summary": "The works were compared with published values for 30 pairs. The 6 pairs of solid elements, whose values rest on estimated surface energies, were 0.27 J/m² off (root mean square), but the 24 of a metal on a carbide, nitride or boride, mostly measured as liquid drops and then raised by 28% (the median by which the solid metals' calculated surface energies exceed their liquids' measured surface tensions), were 1.3 J/m² too high on average, and their differences hardly beat predicting none (1.15 against 1.26 J/m²). The work functions of 41 faces, nearly all of elements, were 0.31 eV off, and 0.11 eV too low on average. Works between other compounds, and the distance, are unchecked. About a fifth of the library was added after this comparison: most of its magnets, ordered alloys and semimetals, every crystal of over 24 atoms, and those with Pr, Nd or a noble gas.", "properties": {"work of separation": {"bar": "missed, with an error in a change of 1.18 J/m², against a bar of 0.45 and 1.44 for predicting no change", "least_change_taken_as_resolved": "1.45 J/m²"}, "contact potential": {"bar": "missed, with an error in a change of 0.41 eV, against a bar of 0.30 and 0.82 for predicting no change", "least_change_taken_as_resolved": "0.45 eV"}}}, "warnings": ["Nothing tests how far the two crystals would react in time, or whether this interface could be grown. Other faces, endings or oxygen contents can give very different values."], "caution": "Some of these results are doubtful; see the notes after them.", "substrate": {"formula": "Mo5Ge3", "space_group": "I4/mcm", "lattice_lengths_A": [9.832, 9.832, 4.953], "face": "(101)", "cells_in_the_ending": 1, "outer_planes_before_relaxing": "Mo, Mo at 0.7 Å, MoGe at 1.2 Å, Mo₂Ge at 1.5 Å", "on_the_relaxed_bare_face": "each element's outermost atom lies at a depth of 0.0 Å for Ge and 0.1 Å for Mo", "bare_work_function_eV": 4.37}, "film": {"formula": "Cu2GeTe3", "space_group": "Imm2", "lattice_lengths_A": [4.28, 12.592, 5.886], "face": "(121)", "cells_in_the_ending": 1, "outer_planes_before_relaxing": "Te, Ge at 0.3 Å, CuTe at 1.1 Å, CuTe at 2.2 Å", "on_the_relaxed_bare_face": "each element's outermost atom lies at a depth of 0.0 Å for Te, 1.2 Å for Ge and 1.6 Å for Cu", "note": "The lattice lengths are the unstrained crystal's, and the bare levels the strained film's.", "bare_work_function_eV": 4.36}, "fit": "1 cell of Cu₂GeTe₃(121) on 1 of Mo₅Ge₃(101), with [1-11] along [1-1-1], in 54.1 Å² and 72 atoms; the film is strained by +3.9% and −0.4% in the plane and −1.7% along its normal", "values": {"work_of_separation_J_per_m2": 2.31, "shortest_distance_across_A": 2.59, "contact_potential_eV": -0.01}, "standard_errors": {}, "definitions": {"work_of_separation_J_per_m2": "The energy to part the interface into two relaxed slabs, with the film still strained.", "shortest_distance_across_A": "The shortest distance between an atom of the substrate and one of the film.", "contact_potential_eV": "The film's work function less the substrate's, on the bare faces that join."}, "search": ["the learned potential PET-MAD, with D3's dispersion, relaxed 96 placings of 3 pairs of endings, and has a work of separation of 2.45 J/m² for this one", "Mo₅Ge₃ ends, before relaxing and in one cell of its face, in Mo, Mo at 0.7 Å, MoGe at 1.2 Å, Mo₂Ge at 1.5 Å", "Cu₂GeTe₃ ends, before relaxing and in one cell of its face, in Te, Ge at 0.3 Å, CuTe at 1.1 Å, CuTe at 2.2 Å"], "other_endings": ["in the same DFT with Mo₅Ge₃ ending in Mo, MoGe at 0.5 Å, Mo₂Ge at 0.8 Å, Ge at 1.1 Å, which ranks 0.28 J/m² behind: contact potential −0.12 eV and work of separation 1.94 J/m², with a bare work function of 4.49 eV for Mo₅Ge₃ and Ge–Mo nearest across (its joined cell's furthest atom, of Te, moved 1.66 Å; less sure, for a rearranged joined cell and a rearranged bare slab)", "in the same DFT with Mo₅Ge₃ ending in MoGe, Mo₂Ge at 0.4 Å, Ge at 0.7 Å, Mo at 1.1 Å, which ranks 0.46 J/m² behind: contact potential −0.22 eV and work of separation 1.86 J/m², with a bare work function of 4.58 eV for Mo₅Ge₃ and Cu–Ge nearest across (its joined cell's furthest atom, of Te, moved 0.93 Å; less sure, for a rearranged bare slab)"], "bonding": "shortest distance across 2.59 Å (Ge–Mo, the film's atom first); contacts within 1.17 times their covalent radii and 0.7 Å of both atoms' shortest: Ge–Mo 5.5 per nm² at 2.59–3.13 Å, Cu–Mo 3.7 per nm² at 2.59–2.82 Å, Ge–Ge 1.8 per nm² at 2.63 Å, Te–Mo 14.8 per nm² at 2.72–2.94 Å", "structure": {"cell_A": [[7.38, 0.0, 0.0], [0.831, 7.333, 0.0], [0.0, 0.0, 38.4]], "symbols": "Ge Mo Mo Ge Mo Ge Mo Mo Ge Mo Mo Ge Mo Ge Mo Mo Ge Mo Mo Ge Mo Ge Mo Mo Ge Mo Mo Ge Mo Ge Mo Mo Ge Mo Mo Ge Mo Ge Mo Mo Ge Mo Mo Ge Mo Ge Mo Mo Cu Te Cu Te Ge Te Cu Te Cu Te Ge Te Cu Te Cu Te Ge Te Cu Te Cu Te Ge Te", "substrate_atoms": 48, "positions_from_the_learned_potential_A": [[0.74, 2.92, 6.98], [6.93, 5.2, 7.44], [0.39, 0.41, 7.34], [4.56, 4.1, 7.08], [3.03, 1.95, 7.64], [5.09, 0.29, 7.53], [2.13, 4.8, 8.19], [6.1, 2.41, 8.66], [3.12, 7.06, 8.92], [5.18, 5.57, 9.38], [7.82, 7.02, 9.46], [3.82, 3.37, 9.51], [1.33, 2.13, 9.6], [7.41, 4.34, 9.88], [4.29, 0.82, 10.21], [2.3, 5.09, 10.89], [6.57, 1.52, 11.31], [5.32, 3.74, 11.61], [7.01, 6.25, 11.69], [2.91, 2.59, 11.68], [1.48, 0.31, 11.73], [4.4, 6.14, 12.03], [0.48, 3.46, 12.43], [4.5, 0.99, 13.11], [1.42, 5.64, 13.51], [3.49, 4.14, 13.79], [6.18, 5.52, 13.88], [2.08, 1.86, 13.88], [7.03, 0.71, 13.97], [5.78, 2.95, 14.22], [3.51, 6.69, 14.62], [0.65, 3.63, 15.33], [4.94, 0.03, 15.69], [3.7, 2.29, 15.95], [5.33, 4.76, 16.12], [1.23, 1.1, 16.05], [8.04, 6.2, 16.17], [2.74, 4.67, 16.47], [6.19, 1.98, 16.77], [3.67, 6.9, 17.45], [7.12, 4.21, 17.95], [1.86, 2.67, 18.02], [4.55, 4.0, 18.42], [0.55, 0.44, 18.41], [6.3, 6.69, 18.27], [4.07, 1.53, 18.64], [1.86, 5.34, 18.93], [6.4, 2.14, 19.49], [2.74, 6.86, 30.48], [4.94, 7.24, 31.42], [4.03, 1.99, 29.95], [6.15, 3.3, 30.38], [5.94, 5.74, 29.55], [0.89, 6.78, 28.92], [7.19, 1.97, 28.49], [2.28, 2.74, 28.29], [2.22, 5.16, 27.43], [4.61, 6.01, 27.17], [3.63, 1.34, 26.52], [6.1, 2.14, 26.17], [6.04, 4.6, 25.6], [0.96, 5.58, 25.22], [7.27, 0.69, 24.41], [2.32, 1.47, 24.16], [2.2, 4.1, 23.38], [4.76, 4.83, 23.39], [4.64, 7.3, 22.72], [5.95, 1.18, 22.14], [5.23, 3.74, 21.13], [1.32, 3.19, 20.66], [7.62, 6.65, 20.46], [4.18, 6.05, 20.19]], "relaxed_positions_A": [[0.74, 2.92, 6.98], [6.93, 5.2, 7.44], [0.39, 0.41, 7.34], [4.56, 4.1, 7.08], [3.03, 1.95, 7.64], [5.09, 0.29, 7.53], [2.13, 4.8, 8.19], [6.1, 2.41, 8.66], [3.12, 7.06, 8.92], [5.18, 5.57, 9.38], [7.82, 7.02, 9.46], [3.82, 3.37, 9.51], [1.33, 2.13, 9.6], [7.41, 4.34, 9.88], [4.29, 0.82, 10.21], [2.3, 5.09, 10.89], [6.57, 1.52, 11.31], [5.32, 3.74, 11.61], [7.01, 6.25, 11.69], [2.91, 2.59, 11.68], [1.48, 0.31, 11.73], [4.4, 6.14, 12.03], [0.48, 3.46, 12.43], [4.5, 0.99, 13.11], [1.42, 5.64, 13.51], [3.49, 4.14, 13.79], [6.18, 5.52, 13.88], [2.08, 1.86, 13.88], [7.03, 0.71, 13.97], [5.79, 2.95, 14.24], [3.51, 6.68, 14.58], [0.67, 3.66, 15.36], [4.94, 0.01, 15.7], [3.71, 2.25, 15.93], [5.34, 4.77, 16.16], [1.23, 1.09, 16.09], [8.08, 6.17, 16.18], [2.78, 4.65, 16.49], [6.2, 1.97, 16.76], [3.67, 6.9, 17.5], [7.11, 4.21, 17.98], [1.82, 2.67, 18.03], [4.56, 4.0, 18.46], [0.52, 0.42, 18.48], [6.28, 6.69, 18.27], [4.08, 1.55, 18.6], [1.89, 5.31, 18.92], [6.42, 2.17, 19.52], [2.68, 6.85, 30.5], [4.88, 7.24, 31.43], [3.97, 1.99, 29.96], [6.09, 3.3, 30.39], [5.88, 5.74, 29.56], [0.83, 6.78, 28.93], [7.13, 1.97, 28.5], [2.22, 2.74, 28.3], [2.16, 5.16, 27.44], [4.55, 6.01, 27.18], [3.57, 1.34, 26.53], [6.04, 2.14, 26.18], [5.99, 4.61, 25.64], [0.89, 5.6, 25.21], [7.18, 0.71, 24.4], [2.26, 1.46, 24.19], [2.17, 4.1, 23.42], [4.71, 4.87, 23.43], [4.58, 7.33, 22.74], [5.92, 1.17, 22.13], [5.2, 3.73, 21.2], [1.39, 3.17, 20.71], [7.57, 6.56, 20.51], [4.16, 6.07, 20.21]], "largest_force_eV_per_A": 0.067}, "notes_on_the_results": {"warnings": ["The joined cell has rearranged, moving an atom of Te in Cu₂GeTe₃ by 1.9 Å, and another search could end elsewhere.", "The crystals have begun to react or mix, and the values include that. These atoms have lost at least half of their shortest bonds to their own crystal, and are bonded to the other: 1 Te of Cu₂GeTe₃ (from Ge to Mo) and 1 Ge of Cu₂GeTe₃ (from Te to Mo).", "Alone, the slab of Cu₂GeTe₃ has rearranged, moving an atom of Ge by 1.2 Å. Its bare levels are that slab's, and the work is measured against it."]}, "run_times": ["structure search with the learned potential PET-MAD and D3 (72 atoms): 321 s on 16 vCPUs (AMD EPYC).", "r²SCAN+rVV10 relaxation of a slab in our DFT code, 7 runs (24 to 72 atoms): 28 to 143 s each on 16 vCPUs (AMD EPYC).", "r²SCAN+rVV10 single point of a slab in our DFT code, 7 runs (24 to 72 atoms): 31 to 151 s each on 16 vCPUs (AMD EPYC)."]}